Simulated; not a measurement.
{"material": "amorphous Ta₆₁Al₂₂Si₁₇ oxide", "family": "optical oxide films and glasses", "design": {"base": "Ta", "second": "Al", "second_percent": 22, "third": "Si", "third_percent": 17, "fourth": null, "fourth_percent": 0}, "nominal_atomic_percent": {"Al": 6.89, "O": 68.7, "Si": 5.32, "Ta": 19.09}, "method": "One cell of this glass, which learned potentials quenched from the melt and DFT then relaxed. One cell's values scatter about the glass's. Springs kept the hot anions from pairing. So fast a quench leaves more disorder than a real glass has, and the composition may really crystallise or unmix. VASP then calculated the cells in r²SCAN+rVV10 at one k-point, without spin. A cell counts as relaxed if no force is over 0.15 eV/Å. A learned potential proposes how the ions follow a strain or a field, and directions in which it slides are pinned. That can leave one cell's modulus a fifth too high. The moduli are Voigt's averages, an upper bound. Neighbours are counted within 1.32 times the cation's usual distance to its three nearest anions, and their means are over the cations. The mean bond length averages each kind of bond's median. The formation energy is from the elements' crystals and molecules, whose runs had their own cutoff and k-meshes, with no correction. The electrons' responses are plain r²SCAN's. The spectrum is of independent electrons on a finer mesh, with the empty bands raised by HSE06's shift. Tauc's line is fitted where α is 30,000 to 200,000 per cm, and no gap is given where it ends well below the cells' lowest transitions. The index is at 633 nm, from ε∞ in a finite field, with that spectrum's dispersion.", "check_against_measurements": {"summary": "Against measurements on dense films and bulk glasses of oxides and oxynitrides, this method's mean error, and its root-mean-square error in a change, were: density 1% low and 5% (45 cases); Young's modulus 18% low and 21% (29 cases); index 1% high and 3% (34 cases); dielectric constant κ 3% low and 37% (76 cases); Tauc gap 13% low and 23% (31 cases, and 1 with no value). Over amorphous materials of all sorts, they were 1% high and 2% for 50 bond lengths, and 1% high and 13% for 53 coordination numbers. No formation energy or thermal conductivity was compared.", "properties": {"density": {"bar": "met", "least_change_taken_as_resolved": "12%"}, "Young's modulus": {"bar": "missed, with an error in a change of 21% (23% among films), against a bar of 11% and 64% for predicting no change", "least_change_taken_as_resolved": "26%"}, "refractive index": {"bar": "missed, with an error in a change of 4.1% among films, against a bar of 3.5% and 19% for predicting no change", "least_change_taken_as_resolved": "7%"}, "dielectric constant κ": {"bar": "missed, with an error in a change of 37% (45% among films), against a bar of 15% and 90% for predicting no change", "least_change_taken_as_resolved": "57%"}, "Tauc gap": {"bar": "missed, with an error in a change of 23%, against a bar of 9% and 39% for predicting no change", "least_change_taken_as_resolved": "26%"}, "mean bond length": {"bar": "missed, with an error in a change of 2.7% among films, against a bar of 2% and 22% for predicting no change", "least_change_taken_as_resolved": "4%"}, "mean coordination number": {"bar": "missed, with an error in a change of 13% (15% among films), against a bar of 10% and 69% for predicting no change", "least_change_taken_as_resolved": "17%"}}}, "atoms_in_the_cell": {"Al": 7, "O": 70, "Si": 6, "Ta": 19}, "density_g_per_cm3": 5.551, "youngs_modulus_gpa": 60.893, "mean_coordination": 4.844, "mean_bond_length_angstrom": 1.859, "formation_energy_ev_per_atom": -3.018, "static_dielectric_constant": 10.498, "refractive_index": 1.85, "tauc_gap_ev": 4.871, "bulk_modulus_gpa": 43.266, "shear_modulus_gpa": 24.06, "electronic_dielectric_constant": 3.31, "hse06_gap_between_levels_at_gamma_ev": 4.701, "failures": [], "structure_from_the_learned_potential": {"cubic_cell_side_angstrom": 11.436, "positions_angstrom": {"Al": [[10.347, 8.564, 10.099], [0.33, 4.947, 5.752], [1.294, 9.491, 5.118], [3.526, 1.997, 1.226], [8.097, 6.273, 7.479], [7.49, 2.824, 7.526], [6.377, 7.229, 5.141]], "O": [[5.775, 2.62, 7.118], [5.514, 5.256, 8.766], [4.08, 3.219, 5.029], [10.4, 1.814, 10.312], [10.376, 7.156, 11.202], [0.275, 10.741, 4.285], [3.101, 9.603, 10.628], [2.035, 8.483, 3.902], [1.105, 4.835, 4.151], [6.71, 9.679, 8.442], [0.912, 2.326, 3.101], [10.23, 11.065, 8.814], [7.772, 8.133, 4.836], [4.383, 10.083, 3.027], [6.526, 6.839, 6.885], [7.289, 1.136, 3.45], [5.156, 4.247, 2.53], [7.968, 3.116, 5.871], [6.79, 8.872, 0.038], [2.896, 6.175, 8.485], [8.543, 2.07, 1.213], [8.749, 9.206, 9.831], [2.708, 3.588, 1.696], [7.754, 6.725, 9.237], [4.916, 8.171, 4.673], [10.848, 8.447, 2.352], [4.579, 1.489, 2.507], [4.992, 7.701, 9.862], [8.545, 10.106, 6.605], [1.011, 0.163, 10.158], [4.495, 8.46, 7.256], [11.217, 7.886, 8.669], [0.466, 6.321, 6.939], [2.713, 0.584, 0.721], [4.153, 5.737, 6.1], [10.07, 4.787, 5.411], [11.03, 3.662, 1.25], [0.893, 5.94, 1.624], [6.279, 5.622, 4.481], [4.56, 0.529, 4.941], [9.984, 0.905, 3.054], [4.706, 0.008, 7.334], [10.372, 2.195, 5.373], [8.859, 4.412, 10.77], [7.622, 0.125, 10.178], [0.355, 1.644, 8.104], [1.064, 3.792, 6.769], [2.097, 8.605, 1.231], [3.603, 6.249, 3.374], [3.576, 5.846, 0.065], [4.482, 2.873, 0.024], [8.126, 1.16, 7.749], [6.417, 11.152, 1.498], [9.0, 10.13, 3.963], [9.273, 10.476, 1.126], [6.425, 10.367, 5.038], [0.504, 10.897, 1.694], [0.069, 8.793, 6.119], [0.46, 4.77, 9.639], [8.971, 3.266, 3.474], [6.995, 2.893, 9.392], [2.782, 10.094, 5.83], [2.957, 2.201, 7.616], [6.341, 5.108, 0.01], [9.391, 7.234, 6.921], [0.135, 9.323, 11.096], [1.633, 7.192, 10.631], [8.106, 4.586, 7.951], [1.464, 1.367, 5.738], [4.512, 7.944, 1.373]], "Si": [[1.423, 2.3, 7.108], [11.239, 0.787, 9.327], [7.956, 9.689, 5.129], [8.61, 1.814, 2.856], [9.276, 3.441, 5.084], [10.907, 7.654, 7.029]], "Ta": [[1.098, 6.261, 9.016], [0.167, 1.252, 4.368], [1.097, 4.207, 2.411], [0.352, 7.603, 0.903], [3.513, 7.824, 11.244], [5.554, 0.175, 3.28], [4.36, 1.837, 6.394], [3.716, 8.255, 3.168], [4.596, 6.537, 7.68], [7.11, 4.644, 9.715], [8.358, 10.912, 8.344], [1.699, 10.568, 0.16], [6.822, 8.317, 9.673], [7.618, 10.559, 0.274], [10.412, 10.269, 2.656], [4.599, 4.913, 4.265], [4.727, 4.549, 0.738], [4.592, 10.04, 6.164], [9.736, 3.032, 0.109]]}}, "structure_relaxed_by_dft": {"cubic_cell_side_angstrom": 11.371, "positions_angstrom": {"Al": [[10.271, 8.579, 10.024], [0.279, 4.926, 5.721], [1.289, 9.451, 5.069], [3.546, 1.975, 1.233], [8.054, 6.241, 7.444], [7.493, 2.809, 7.508], [6.334, 7.183, 5.154]], "O": [[5.768, 2.559, 7.165], [5.489, 5.171, 8.731], [4.056, 3.182, 5.064], [10.326, 1.791, 10.197], [10.25, 7.187, 11.155], [0.277, 10.692, 4.24], [3.087, 9.509, 10.492], [1.996, 8.403, 3.871], [1.06, 4.774, 4.132], [6.644, 9.628, 8.249], [1.038, 2.273, 3.018], [10.207, 10.892, 8.817], [7.739, 8.066, 4.815], [4.366, 10.012, 3.04], [6.469, 6.854, 6.915], [7.255, 1.131, 3.41], [5.205, 4.205, 2.555], [7.914, 3.056, 5.824], [6.658, 8.877, 11.312], [2.828, 6.055, 8.469], [8.49, 2.071, 1.153], [8.647, 9.141, 9.7], [2.761, 3.603, 1.632], [7.726, 6.669, 9.205], [4.885, 8.103, 4.668], [10.783, 8.419, 2.368], [4.492, 1.505, 2.599], [4.941, 7.614, 9.737], [8.575, 10.054, 6.533], [1.053, 0.202, 10.085], [4.381, 8.383, 7.244], [11.141, 7.833, 8.643], [0.442, 6.293, 6.897], [2.79, 0.542, 0.709], [4.115, 5.698, 6.079], [9.946, 4.826, 5.382], [11.007, 3.602, 1.25], [0.9, 5.92, 1.615], [6.283, 5.551, 4.552], [4.554, 0.528, 4.994], [9.956, 0.946, 3.004], [4.606, 11.369, 7.395], [10.375, 2.276, 5.268], [8.864, 4.472, 10.723], [7.51, 0.126, 10.055], [0.304, 1.555, 7.971], [1.003, 3.8, 6.779], [2.092, 8.567, 1.211], [3.593, 6.178, 3.359], [3.57, 5.775, 0.001], [4.571, 2.813, 0.055], [8.21, 1.176, 7.706], [6.274, 11.141, 1.473], [8.921, 10.102, 3.896], [9.152, 10.404, 1.088], [6.394, 10.294, 5.052], [0.505, 10.87, 1.645], [0.095, 8.784, 6.118], [0.342, 4.695, 9.632], [8.88, 3.293, 3.42], [7.062, 2.867, 9.38], [2.771, 10.045, 5.783], [2.91, 2.246, 7.668], [6.331, 5.092, 0.046], [9.322, 7.236, 6.901], [0.15, 9.288, 11.018], [1.586, 7.126, 10.578], [8.078, 4.557, 7.89], [1.532, 1.414, 5.681], [4.478, 7.865, 1.358]], "Si": [[1.403, 2.306, 7.076], [11.179, 0.752, 9.252], [7.93, 9.627, 5.088], [8.561, 1.831, 2.798], [9.197, 3.456, 5.027], [10.844, 7.641, 7.004]], "Ta": [[1.026, 6.164, 8.977], [0.227, 1.27, 4.304], [1.127, 4.184, 2.373], [0.324, 7.582, 0.894], [3.474, 7.73, 11.154], [5.51, 0.186, 3.317], [4.319, 1.814, 6.457], [3.692, 8.182, 3.154], [4.534, 6.458, 7.695], [7.113, 4.633, 9.701], [8.329, 10.838, 8.27], [1.738, 10.5, 0.128], [6.76, 8.28, 9.521], [7.479, 10.552, 0.252], [10.342, 10.249, 2.592], [4.601, 4.848, 4.285], [4.718, 4.502, 0.773], [4.566, 9.972, 6.196], [9.711, 3.036, 0.063]]}}, "run_times": ["melt and quench on the learned potential PET-MAD-S 1.6 (with VASP's single points, to correct its pressure), 6 runs (99 to 102 atoms): 7,012 to 7,991 s each on 4 vCPUs (AMD EPYC).", "r²SCAN+rVV10 relaxation in VASP, 6 runs (99 to 102 atoms): 505 to 1,620 s each on 16 vCPUs (AMD EPYC, Intel Xeon).", "r²SCAN response to a field in VASP, 4 runs (99 to 102 atoms): 1,132 to 3,382 s each on 16 vCPUs (AMD EPYC, Intel Xeon).", "r²SCAN+rVV10 force constants in VASP, 4 runs (99 to 102 atoms): 621 to 1,437 s each on 16 vCPUs (AMD EPYC, Intel Xeon).", "r²SCAN+rVV10 elastic constants in VASP, with no result: 1,439 s on 16 vCPUs (AMD EPYC).", "HSE06 levels in VASP, 4 runs (99 to 102 atoms): 188 to 247 s each on 16 vCPUs (AMD EPYC, Intel Xeon).", "r²SCAN optical spectrum in VASP, 4 runs (99 to 102 atoms): 637 to 882 s each on 16 vCPUs (AMD EPYC, Intel Xeon).", "r²SCAN+rVV10 elastic constants in VASP, 5 runs (99 to 102 atoms): 823 to 2,898 s each on 16 vCPUs (AMD EPYC, Intel Xeon).", "r²SCAN response to a field in VASP (again, by damped steps, as the Born charges had missed their sum rule) (102 atoms): 1,519 s on 16 vCPUs (Intel Xeon)."]}